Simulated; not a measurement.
{"formula": "SrCaTeSe", "space_group": "R3m", "property": "lattice thermal conductivity", "of": {"temperature_K": 600}, "method": {"name": "the phonons' Boltzmann equation with three-phonon, four-phonon and isotope scattering, and wave-like tunnelling between branches, on forces from r²SCAN+rVV10", "program": "The DFT code, phono3py 4.13 and FourPhonon 1.3, with our own scripts for the force constants", "known_error": "In our test of r²SCAN near 300 K on 44 crystals that are bonded in three dimensions, it lay typically 13% above single crystals' measured values and 50% above polycrystals', and one in ten was off by a factor of 2."}, "notes": ["Sr and Ca are ordered here on sites with like surroundings, over which a real sample may mix them at random. The conductivity is the ordered model's. Scattering by disorder is left out, so the disordered alloy's may be several times lower, above all where it mixes unlike masses.", "The conductivity is a mean over directions, for the perfect lattice as it is at 0 K, whether or not that survives to this temperature.", "The force constants were fitted to the forces in 150 randomly displaced supercells, with Born charges found by perturbation theory with r²SCAN.", "The strongest bonds set the cubic forces' share, which says little of a loosely held atom.", "The carriers' medians are weighted by the heat that each mode carries, and that of the free path needn't be the product of the other two. These medians follow whichever modes still carry the heat, so more scattering can raise them.", "Branches are counted from the lowest at each wavevector.", "The phonons' mesh has 3,249 wavevectors, and a listed mode's share of the heat is that of all its equivalent wavevectors together. The modes nearest Γ also stand for the longer waves that the mesh misses, so their shares, and those of the lowest frequencies, depend on the mesh. The four-phonon rates are sampled at random, so the lifetime and share of a mode that is scattered mostly that way can be far off.", "Tunnelling between branches is in the conductivity, and is left out of the shares of the heat and of the medians.", "Wavevectors q are in the reciprocal axes of the conventional cell.", "The values leave out spin–orbit coupling.", "The remaining notes are on the crystal's structure and ground state.", "The gap in r²SCAN+rVV10 is typically 20 to 30% too narrow, by our tests.", "With spin–orbit coupling a gap in r²SCAN+rVV10 is usually too narrow, so it needn't be nearer the real one than the gap without."], "values": {"conductivity_W_per_m_K": 2.6, "conductivity_by_axis_W_per_m_K": {"a": 2.5, "b": 2.5, "c": 2.8}, "isotopically_pure_conductivity_W_per_m_K": 2.6, "conductivity_in_100_nm_grains_W_per_m_K": 2.1, "conductivity_by_axis_within_one_100_nm_grain_W_per_m_K": {"a": 2.1, "b": 2.1, "c": 2.2}, "frequency_below_which_heat_is_carried_in_100_nm_grains_cm-1": {"50%": 64, "90%": 113}, "percent_of_heat_by_the_lowest_three_branches_in_100_nm_grains": 71, "lattice_thermal_diffusivity_mm2_per_s": 2.0, "isochoric_heat_capacity_MJ_per_m3_K": 1.32, "heat_carriers": {"median_free_path_nm": 12, "median_speed_km_per_s": 2.0, "median_lifetime_ps": 5.9, "percent_of_heat_capacity_that_carries_half_the_heat": 4.1}, "frequency_below_which_heat_is_carried_cm-1": {"50%": 57, "90%": 110}, "percent_of_heat_by_frequency_cm-1": {"0 to 20": 9, "20 to 40": 19, "40 to 60": 25, "60 to 80": 21, "80 to 100": 10, "100 to 120": 10, "120 to 140": 2, "over 140": 3}, "percent_of_heat_by_branch": {"1": 35, "2": 23, "3": 19, "4": 8, "5": 8, "6": 3, "7 to 12": 5}, "modes_that_carry_the_most_heat": [{"branch": 1, "at": "q = (1/19, 1/19, 0)", "equivalent_wavevectors": 6, "frequency_cm-1": 17, "speed_km_per_s": 2.2, "lifetime_ps": 160, "percent_of_heat": 2.5}, {"branch": 1, "at": "q = (1/19, 1/19, 2/3)", "equivalent_wavevectors": 12, "frequency_cm-1": 28, "speed_km_per_s": 2.0, "lifetime_ps": 87, "percent_of_heat": 2.1}, {"branch": 1, "at": "q = (0, 1/19, 1/3)", "equivalent_wavevectors": 6, "frequency_cm-1": 15, "speed_km_per_s": 2.3, "lifetime_ps": 79, "percent_of_heat": 1.6}, {"branch": 3, "at": "q = (0, 0, 1/3)", "equivalent_wavevectors": 2, "frequency_cm-1": 21, "speed_km_per_s": 4.0, "lifetime_ps": 54, "percent_of_heat": 1.6}, {"branch": 1, "at": "q = (1/19, 0, 1/3)", "equivalent_wavevectors": 6, "frequency_cm-1": 15, "speed_km_per_s": 2.2, "lifetime_ps": 70, "percent_of_heat": 1.4}, {"branch": 2, "at": "q = (2/19, 0, 1/3)", "equivalent_wavevectors": 6, "frequency_cm-1": 22, "speed_km_per_s": 2.1, "lifetime_ps": 86, "percent_of_heat": 1.1}, {"branch": 2, "at": "q = (1/19, 0, 1/3)", "equivalent_wavevectors": 6, "frequency_cm-1": 15, "speed_km_per_s": 2.4, "lifetime_ps": 48, "percent_of_heat": 1.1}, {"branch": 3, "at": "q = (1/19, 0, 0)", "equivalent_wavevectors": 6, "frequency_cm-1": 19, "speed_km_per_s": 4.4, "lifetime_ps": 13, "percent_of_heat": 1.0}], "heat_capacity_weighted_anharmonic_linewidth_percent_of_frequency": 2.7, "that_linewidth_without_four_phonon_scattering_percent": 1.6, "cubic_forces_at_classical_thermal_displacements_percent_of_harmonic": 27, "four_phonon_percent_of_heat_carrying_phonons_scattering": 17, "tunnelling_percent_of_conductivity": 5}, "structure": {"cell": {"a": 4.442, "c": 21.86}, "sites": [["Sr", "3a", 0, 0, 0], ["Ca", "3a", 0, 0, 0.4895], ["Te", "3a", 0, 0, 0.2401], ["Se", "3a", 0, 0, 0.7486]], "relaxed_in": "r²SCAN+rVV10", "starting_structure": "a calculated one from the Alexandria database"}, "ground_state": {"method": "r²SCAN+rVV10", "program": "dft", "energy_above_hull_meV_per_atom": 42, "magnetic_order": "none"}, "notes_on_the_results": {"notes": ["The conductivity would be 25% higher without four-phonon scattering, and 1% lower in the relaxation-time approximation.", "Our own correction for the longest sound waves, which phono3py's mesh samples poorly, gives 5% of the conductivity.", "The grains' walls are taken to scatter every phonon. The conductivity in grains includes 0.12 W/(m K) of tunnelling, which was calculated again with the walls' scattering added to the modes' widths. The values by axis within one grain include tunnelling.", "Tunnelling isn't calculated again for the mean values without four-phonon scattering and with one isotope of each element, but is held at 0.12 W/(m K).", "By the fitted force constants, the lowest optical mode at Γ is 101 cm⁻¹, moving the atoms mostly perpendicular to c, with 52% of its kinetic energy on Te, 33% on Se and 14% on Sr; and the lowest mode of the waves that double the cell, at q = (0, 0, 3/2), is 56 cm⁻¹, moving the atoms mostly perpendicular to c, with 56% of its kinetic energy on Te and 36% on Sr. A mode can be low because its atoms are heavy, so these shares needn't show which atom is held most loosely.", "A separate calculation of its harmonic spectrum, by frozen waves, found no imaginary mode at its own wavevectors."]}, "run_times": {"this_property": ["Drawing of randomly displaced supercells: 1 s on 4 vCPUs (AMD EPYC).", "r²SCAN+rVV10 single point, 98 runs: from 6 s (24 atoms, 12 k-points) to 22 s (32 atoms, 18 k-points) on 16 vCPUs (AMD EPYC), summing to 18 min.", "r²SCAN+rVV10 single point, 56 runs: from 9 s (16 atoms, 2×2×2 k-mesh) to 24 s (24 atoms, 2×2×2 k-mesh) on 4 vCPUs (AMD EPYC), summing to 16 min.", "r²SCAN DFPT permittivity and Born charges with their ground state (4 atoms, 108 k-points, further k-points of its own for the field's response): 37 s on 4 vCPUs (AMD EPYC).", "phono3py and FourPhonon, phonon Boltzmann transport with three-phonon scattering and randomly sampled four-phonon processes, after a fit of force constants to given forces (4 atoms, 3,249 three-phonon q-points): 2.0 min on 16 vCPUs (AMD EPYC).", "Together these used 6.4 vCPU-hours."]}}